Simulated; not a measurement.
{"formula": "Tl2TeO2F4", "space_group": "C2/m", "property": "band gap", "method": {"name": "HSE06, without phonons or spin–orbit coupling, but for the values that name the coupling", "program": "dft", "known_error": "In our tests on crystals other than halides to which it gave 4 to 6 eV, HSE06 missed 14 measured band gaps by 0.4 eV on average, nearly always too narrow, and 28 edges of absorption by as much, either way."}, "notes": ["HSE06's band edges were sought on its k-mesh, at points where the ground state's bands lie at or near their edges, and where its own levels pointed to a narrower gap. So a place that symmetry doesn't fix is usually taken from those bands, and is only rough.", "The change that spin–orbit coupling makes to the gap is from HSE06 made self-consistent with it.", "In our tests on five halides of Tl or Pb, HSE06's gap with the coupling was 0.4 to 1.0 eV narrower than the measured one.", "Coordinates of k are in the reciprocal axes of the conventional cell."], "caution": "The crystal's structure or ground state is in some doubt; see the notes after the results.", "structure": {"cell": {"a": 10.564, "b": 5.757, "c": 4.824, "beta": 92.48}, "sites": [["Tl", "4i", 0.3134, 0, 0.6977], ["Te", "2a", 0, 0, 0], ["O", "4i", 0.1532, 0, 0.1863], ["F", "8j", 0.062, 0.2427, 0.7625]], "relaxed_in": "r²SCAN+rVV10", "starting_structure": "a calculated one, made by putting other elements into a structure from the Materials Project or the Crystallography Open Database and relaxing it with the learned potential PET-OMat"}, "values": {"band_gap_eV": 4.06, "gap_type": "indirect", "valence_top_at": "zone-boundary point k = (0.5, 0.5, −0.5)", "conduction_bottom_at": "zone-boundary point k = (0, 0, 0.5)", "least_direct_gap_eV": 4.38, "least_direct_gap_at": "near k = (0, 0.63, 0)", "band_gap_with_spin_orbit_eV": 4.02, "least_direct_gap_with_spin_orbit_eV": 4.3}, "ground_state": {"method": "r²SCAN+rVV10", "program": "dft", "energy_above_hull_meV_per_atom": 29, "band_gap_eV": 3.16, "band_gap_with_spin_orbit_eV": 3.12, "magnetic_order": "none"}, "notes_on_the_results": {"notes": ["The remaining notes are on the crystal's structure and ground state.", "The crystal's strongest bonds, judged by their lengths, formed layers before its relaxation, and now form a three-dimensional network."]}, "run_times": {"this_property": ["HSE06 single point with band energies, 2 runs (9 atoms): 16 s (30 k-points, bands at 3 k-points) and 21 s (32 k-points, bands at 5 k-points) on 16 vCPUs (Intel Xeon).", "HSE06+SOC single point with band energies (9 atoms, 30 k-points, bands at 3 k-points): 61 s on 16 vCPUs (Intel Xeon).", "Together these used 26 vCPU-minutes."]}}